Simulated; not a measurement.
{"formula": "NaLiHg2Cl6", "space_group": "R-3", "property": "relaxed structure and formation energy", "method": {"name": "r²SCAN+rVV10", "program": "dft"}, "notes": ["A learned potential took the relaxation's first steps, and DFT finished it. No distortion of lower symmetry was looked for, except any that an order of spins or orbitals brings, so the crystal may be unstable against one.", "The values with spin–orbit coupling rest on a further run, with no atom moved. All the others leave it out.", "The hull is built from a list of measured and predicted phases of these elements, in the same method. Most of those were relaxed by a learned potential and then loosely by DFT, which in a few left the potential's cell as it was.", "The formation energy is relative to bcc Na, bcc Li, solid Hg and Cl₂ molecules.", "Our list of phases has no other structure of this formula, so none was compared.", "The gap of a halide in r²SCAN+rVV10 is typically 25 to 35% too narrow, by our tests."], "structure": {"cell": {"a": 6.758, "c": 17.691}, "sites": [["Na", "3a", 0, 0, 0], ["Li", "3b", 0, 0, 0.5], ["Hg", "6c", 0, 0, 0.2504], ["Cl", "18f", 0.0169, 0.37, 0.2483]], "relaxed_in": "r²SCAN+rVV10", "before_relaxation": {"source": "a calculated one from the Alexandria database", "space_group": "R-3", "cell": {"a": 6.863, "c": 19.108}, "sites": [["Na", "3a", 0, 0, 0], ["Li", "3b", 0, 0, 0.5], ["Hg", "6c", 0, 0, 0.243], ["Cl", "18f", 0.0153, 0.3667, 0.2463]]}}, "values": {"formation_energy_eV_per_atom": -1.331, "energy_above_hull_meV_per_atom": 30, "cohesive_energy_eV_per_atom": 2.54, "band_gap_eV": 3.08, "gap_is_direct": false, "least_direct_gap_eV": 3.09, "density_g_per_cm3": 4.58, "volume_Å3_per_atom": 23.33, "magnetic_order": "none", "formation_energy_with_spin_orbit_eV_per_atom": -1.329, "band_gap_with_spin_orbit_eV": 3.05, "least_direct_gap_with_spin_orbit_eV": 3.05, "dimensions_of_bonding": 3, "is_polar": false, "nearest_neighbours_Å": {"Hg–Cl": 2.45, "Li–Cl": 2.53, "Na–Cl": 2.71}, "neighbours": {"Na": "6 Cl at 2.71 Å [NaCl₆ octahedron]", "Li": "6 Cl at 2.53 Å [LiCl₆ octahedron]", "Hg": "3 Cl at 2.45 Å [HgCl₃ trigonal plane]", "Cl": "1 Hg at 2.45 Å, 1 Li at 2.53 Å and 1 Na at 2.71 Å"}, "lowest_mixture_of_other_formulas": [{"formula": "HgCl2", "space_group": "Pnma", "share_of_atoms": 0.6, "formation_energy_eV_per_atom": -0.845, "structure_is_from": "the Materials Project"}, {"formula": "LiCl", "space_group": "Fm-3m", "share_of_atoms": 0.2, "formation_energy_eV_per_atom": -2.126, "structure_is_from": "the Materials Project"}, {"formula": "NaCl", "space_group": "Fm-3m", "share_of_atoms": 0.2, "formation_energy_eV_per_atom": -2.147, "structure_is_from": "the Materials Project"}], "energy_above_that_mixture_meV_per_atom": 30}, "notes_on_the_results": {"notes": ["Through its 6 Cl, Na shares corners with 6 Li and 6 Hg. Through its 6 Cl, Li shares corners with 6 Na and 6 Hg. Through its 3 Cl, Hg shares corners with 3 Na and 3 Li.", "No moments survive from a start with parallel spins.", "The band gap is indirect, from a point near k = (0.03, 0.07, 0.32) to Γ. At their nearest, the two edges' k-points lie 0.15 Å⁻¹ apart. The least direct gap lies at Γ. Here k is in the reciprocal axes of the conventional cell."], "on_the_method": {"known_error": "On compounds with a large volume per atom in our tests, it missed measured formation enthalpies by 0.06 eV per atom and volumes by 1.7% on average. Its competing phases and elements may have used any of our builds. Put on one zero, their energies agreed within 0.13 meV per atom in nine of ten, but about one magnetic run in fifty ended in another state."}}, "run_times": {"relaxation_and_ground_state": ["The learned potential PET-MAD, first guess at the structure, which DFT may not use (10 atoms): 12 s on 4 vCPUs (AMD EPYC).", "r²SCAN+rVV10 single point, 3 runs (10 atoms): from 8 s (3×3×3 k-mesh) to 17 s (196 k-points) on 4 vCPUs (Intel Xeon), summing to 37 s.", "r²SCAN+rVV10 relaxation (10 atoms, 50 k-points, 7 steps): 6 s on 16 vCPUs (Intel Xeon).", "r²SCAN+rVV10 single point with band energies, 4 runs (10 atoms, 50 k-points): from 7 s (bands at 3 k-points) to 28 s (bands at 15 k-points) on 4 vCPUs (Intel Xeon), summing to 56 s.", "r²SCAN+rVV10+SOC single point with band energies (10 atoms, 3×3×3 k-mesh, bands at 10 k-points): 4 s on 16 vCPUs (AMD EPYC).", "Together these used 9.7 vCPU-minutes."]}}